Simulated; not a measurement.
{"material": "amorphous Ge₂₂Te₄₆Se₃₂", "nominal_atomic_percent": {"Ge": 22.0, "Se": 32.0, "Te": 46.0}, "how_its_cells_were_made": "A learned potential (a NEP) cooled 6 melts of about 100 atoms (starting temperature 1200 K) at 0.7 K/ps, under 0.3 GPa, and another, PET-MAD, annealed them. VASP, in r²SCAN+rVV10 without spin, then relaxed each glass's atoms and volume at 0 K. The melts were cooled under a load, which was chosen to bring six trial glasses near their measured densities. So fast a quench leaves more disorder than a real glass has, and the composition may really crystallise or unmix.", "cell": "Number 6 of 6. One cell's values scatter about the glass's.", "atoms_in_the_cell": {"Ge": 22, "Se": 32, "Te": 46}, "structure": {"method": "A learned potential's quench, last relaxed in r²SCAN+rVV10 by our DFT code.", "cubic_cell_side_angstrom": 14.992, "positions_angstrom": {"Ge": [[7.78, 3.33, 13.9], [2.91, 7.57, 12.34], [10.28, 13.68, 3.67], [12.83, 1.58, 14.49], [12.58, 4.92, 6.85], [4.22, 0.38, 7.57], [7.24, 13.67, 5.86], [9.93, 6.77, 5.19], [5.95, 9.85, 5.93], [7.76, 6.77, 0.68], [10.36, 1.26, 11.79], [13.03, 14.17, 2.35], [2.4, 4.53, 10.32], [7.73, 1.0, 9.01], [3.14, 8.78, 0.19], [2.4, 2.63, 14.91], [0.22, 7.53, 9.77], [6.26, 0.73, 14.72], [10.65, 3.25, 8.68], [10.49, 7.56, 13.58], [3.72, 9.84, 3.06], [1.36, 5.8, 6.83]], "Se": [[11.74, 1.5, 9.83], [11.6, 2.9, 1.11], [6.63, 5.43, 13.96], [2.53, 6.16, 4.82], [2.12, 8.78, 10.47], [2.79, 10.93, 1.16], [9.94, 3.41, 12.83], [11.73, 5.35, 9.05], [8.34, 0.56, 6.76], [6.25, 1.96, 12.68], [10.69, 12.16, 5.39], [12.6, 10.62, 7.99], [0.14, 5.27, 10.48], [5.86, 10.66, 3.7], [4.67, 8.79, 13.37], [4.03, 7.67, 2.1], [11.93, 0.45, 4.09], [0.18, 7.78, 7.4], [14.78, 3.99, 6.65], [3.93, 5.52, 11.85], [11.04, 13.24, 1.45], [8.31, 3.31, 9.14], [3.23, 5.39, 8.24], [11.59, 14.91, 13.32], [6.93, 13.47, 14.63], [11.2, 3.02, 6.37], [13.11, 8.3, 2.1], [12.31, 6.72, 5.36], [5.42, 0.88, 9.55], [1.33, 7.62, 14.14], [4.91, 13.48, 6.26], [7.8, 2.09, 0.96]], "Te": [[12.9, 8.5, 10.44], [6.94, 8.11, 11.01], [14.93, 5.17, 1.71], [6.26, 11.9, 9.05], [5.36, 12.91, 12.61], [11.1, 12.42, 9.16], [9.37, 8.72, 3.56], [13.92, 11.71, 12.13], [14.29, 12.26, 14.79], [4.14, 1.25, 3.68], [13.6, 13.87, 6.41], [8.71, 14.46, 10.88], [2.85, 12.49, 10.57], [2.81, 14.02, 13.0], [14.56, 12.25, 3.22], [3.94, 2.53, 6.19], [6.86, 6.27, 3.11], [11.14, 11.44, 11.77], [1.99, 14.23, 8.51], [13.23, 3.33, 2.99], [7.67, 10.77, 11.1], [10.16, 5.84, 0.51], [13.48, 9.51, 14.83], [1.97, 10.26, 4.94], [4.19, 4.4, 0.86], [7.54, 9.29, 0.08], [1.75, 14.04, 3.5], [3.83, 0.36, 0.64], [7.75, 14.1, 3.36], [0.66, 0.49, 5.76], [9.43, 7.07, 11.25], [0.53, 7.27, 3.5], [8.82, 4.65, 4.14], [8.08, 11.33, 6.91], [14.74, 0.47, 0.82], [14.96, 1.51, 11.04], [2.61, 2.07, 11.37], [12.8, 6.76, 12.68], [10.41, 9.85, 14.8], [6.38, 7.42, 6.78], [3.59, 9.54, 7.01], [11.81, 10.03, 3.75], [2.33, 3.32, 2.63], [8.99, 7.34, 7.56], [13.88, 3.28, 12.87], [14.91, 11.85, 7.95]]}}, "density": {"method": "The volume that VASP's r²SCAN+rVV10 gave after the learned potential's quench.", "known_error": "It was about 4% under the measured density in 32 chalcogenide glasses and films.", "g_per_cm3": 4.93}, "thermal_conductivity": {"method": "Calculated by the harmonic theory of Allen and Feldman, in r²SCAN+rVV10 without spin, by our plane-wave PAW DFT code. That relaxed the cell's atoms again at its volume, to 0.003 eV/Å, and found its force constants by perturbation theory, at 300 eV and Γ. They were interpolated to 4×4×4 wavevectors, with the long-ranged forces of the Born charges. A mode's diffusivity sums its couplings to the others by the heat flux, and we gave that sum's delta function a Gaussian's standard deviation of 0.32 meV, which is four spacings of the lower half of the modes. The modes have Bose–Einstein statistics, and the structure is frozen at every temperature. Anharmonicity, the long free paths of sound waves, any electrons' heat and a film's interfaces are left out.", "known_error": "It usually reads low, and it failed its check on changes. For about 35 chalcogenide glasses and films at room temperature, it gave a median of about 0.75 of the measured value, and 0.6 to 1.15 for eight in ten. Most bulk selenides read about 0.7, as did Ge₂Sb₂Te₅, the best-measured film, while one laboratory's films and two Te-rich glasses mostly read high. It followed the changes among bulk Ge–Ga–Se glasses, but among like tellurides it did worse than assuming none. Other temperatures are unchecked, and many such glasses soften or crystallise below 600 K.", "at_300_k_w_per_m_k": 0.126, "along_x_y_and_z_at_300_k_w_per_m_k": [0.123, 0.105, 0.152], "by_temperature_w_per_m_k": {"100 K": 0.118, "150 K": 0.123, "200 K": 0.125, "250 K": 0.126, "300 K": 0.126, "400 K": 0.127, "500 K": 0.127, "600 K": 0.128}}, "dielectric_response": {"method": "Perturbation theory in r²SCAN+rVV10 by our DFT code, on one shifted k-point, with the ions' part from the harmonic modes at Γ. One soft mode can dominate that part in a cell.", "known_error": "These weren't checked against measurements, and defect levels in a quenched cell's gap can inflate them. In 99 chalcogenide cells the electronic constant was a median 6% above that of a method in VASP, and the static one 9%. In this cell, the program warned that the k-points may be too few for this response.", "electronic_dielectric_constant": 10.7, "static_dielectric_constant": 18.5, "mean_born_charges_e": {"Ge": 2.38, "Se": -1.57, "Te": -0.04}}, "run_times": ["r²SCAN+rVV10 relaxation, perturbation theory with a field and Allen–Feldman sums in our DFT code (100 atoms): 3,174 s on 16 vCPUs (AMD EPYC)."]}